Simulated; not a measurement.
{"formula": "RbS2IO8", "space_group": "C2/m", "property": "elastic stiffness", "method": {"name": "r²SCAN, from the stresses under strains of about 1% with the atoms relaxed, at 0 K", "program": "dft", "known_error": "In our tests of r²SCAN on semiconductors and insulators without moments, the bulk modulus was typically 6% from the measured one (167 crystals), and the shear modulus 4%, mostly too high (57)."}, "notes": ["The constants are the independent ones, in Voigt's notation, with x along a and y in the plane of a and b.", "The first three moduli are a polycrystal's, as Hill's means of Reuss's and Voigt's bounds, and they give the sound speeds and the Debye temperature. The hydrostatic bulk modulus is a single crystal's, in the limit of zero pressure. The minimum conductivity is Cahill's estimate of what vibrations alone would carry in the same solid fully disordered, at high temperature, and isn't the crystal's.", "An elastically stable crystal can still have unstable vibrations.", "The values leave out spin–orbit coupling.", "The remaining notes are on the crystal's structure and ground state.", "The gap in r²SCAN is typically 20 to 30% too narrow, by our tests."], "caution": "Some of these results are doubtful; see the notes after them.", "values": {"bulk_modulus_GPa": 15.4, "shear_modulus_GPa": 6.4, "young_modulus_GPa": 16.9, "poisson_ratio": 0.32, "elastically_stable": true, "elastic_constants_GPa": {"C11": 10.9, "C12": 7.5, "C13": 10.0, "C22": 98.2, "C23": 13.5, "C33": 17.1, "C44": 9.2, "C55": 7.4, "C66": 4.7, "C15": 2.6, "C25": -3.8, "C35": -2.2, "C46": -5.4}, "density_g_per_cm3": 3.11, "hydrostatic_bulk_modulus_GPa": 9.8, "bulk_modulus_bounds_GPa": [9.8, 20.9], "shear_modulus_bounds_GPa": [2.3, 10.6], "universal_anisotropy_index": 19, "bulk_over_shear_modulus": 2.39, "young_moduli_along_x_y_z_GPa": [2.9, 86.8, 4.7], "linear_compressibilities_along_x_y_z_per_TPa": [117, 1.86, -17.4], "longitudinal_sound_speed_km_per_s": 2.78, "transverse_sound_speed_km_per_s": 1.44, "mean_sound_speed_km_per_s": 1.61, "debye_temperature_K": 183, "minimum_lattice_thermal_conductivity_W_per_m_K": 0.46}, "structure": {"cell": {"a": 11.274, "b": 5.21, "c": 8.809, "beta": 123.43}, "sites": [["Rb", "2a", 0, 0, 0], ["S", "4i", 0.4064, 0, 0.2282], ["I", "2c", 0, 0, 0.5], ["O", "4i", 0.2988, 0, 0.268], ["O", "4i", 0.3628, 0, 0.0406], ["O", "8j", 0.0075, 0.269, 0.3209]], "relaxed_in": "r²SCAN", "starting_structure": "a calculated one from the Alexandria database"}, "ground_state": {"method": "r²SCAN", "program": "dft", "energy_above_hull_meV_per_atom": 0, "magnetic_order": "none"}, "notes_on_the_results": {"notes": ["The crystal is so anisotropic that its polycrystal's moduli are only a rough guide.", "Its softest strain costs so little that a small error could make it unstable, so the shear modulus, and all that follows from that, is rough."]}, "run_times": {"this_property": ["r²SCAN relaxation in a fixed cell for the elastic constants, 9 runs (12 atoms, 100 k-points): from 7 s (2 steps) to 62 s (7 steps) on 16 vCPUs (Intel Xeon), summing to 3.6 min."]}}